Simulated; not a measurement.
{"formula": "Pa2Pu3ZrN6", "space_group": "C2/m", "property": "relaxed structure and formation energy", "method": {"name": "r²SCAN", "program": "dft", "known_error": "On compounds of Pa to Cm in our tests, with or without rVV10, it missed over 50 measured formation enthalpies by 0.07 to 0.08 eV per atom and 147 volumes by 2.2% on average."}, "notes": ["A learned potential took the relaxation's first steps, and DFT finished it. No distortion of lower symmetry was looked for, except any that an order of spins or orbitals brings, so the crystal may be unstable against one.", "The values with spin–orbit coupling rest on a further run, with no atom moved and the spins started along c. All the others leave it out. With Pa to Cm we haven't tested the coupling's effect on the formation energy against measurement, and it can differ much between functionals and between programs.", "The hull is built from a list of measured and predicted phases of these elements, in the same method. Most of those were relaxed by a learned potential and then loosely by DFT, which in a few left the potential's cell as it was.", "In our tests the cohesive energies of 22 transition metals missed by 0.4 eV per atom on average, and a compound carries its elements' errors in proportion.", "In our tests the cohesive energies of Th to Cm missed by up to 1 eV per atom.", "The density takes Pu's mass number as 244.", "The states at the Fermi level are averaged over about 0.1 eV.", "A label such as Pu1 counts that element's sites, in the structure's order.", "Our list of phases has no other structure of this formula, so none was compared.", "Few compounds of Pa have been made, so a missing competing phase is likelier than usual.", "A partly filled 5f shell has several states in r²SCAN, and a calculation can end in one that is up to 0.1 eV per atom above the lowest, with another gap and another ranking of the magnetic orders. In our tests, r²SCAN's volumes for metals with moments on plutonium ran from 6% too small to 10% too large.", "The moments on plutonium are the spins alone, without the orbital moment, which opposes the spin and is usually as large or larger. The real moments on plutonium, and their order, may be quite different, and in many such metals they vanish. With five 5f electrons plutonium's real moment is about 1 μB at most, and with six it is zero, so a larger spin here doesn't mean a larger real moment.", "Protactinium and plutonium have no stable isotopes, so this crystal is radioactive.", "DFT can miss strong correlation in the 5f bands of protactinium and plutonium, so the real states at the Fermi level may be quite different.", "r²SCAN can give a metal moments that are too large, or that the real one lacks, and can choose the wrong order."], "caution": "Some of these results are doubtful; see the notes after them.", "structure": {"cell": {"a": 5.973, "b": 10.343, "c": 6.066, "beta": 109.11}, "sites": [["Pa", "4g", 0, 0.1666, 0], ["Pu", "2c", 0, 0, 0.5], ["Pu", "4h", 0, 0.335, 0.5], ["Zr", "2b", 0, 0.5, 0], ["N", "4i", 0.247, 0, 0.2225], ["N", "8j", 0.2368, 0.3362, 0.2199]], "relaxed_in": "r²SCAN", "before_relaxation": {"source": "a calculated one from the Alexandria database", "space_group": "C2/m", "cell": {"a": 5.993, "b": 10.38, "c": 5.98, "beta": 109.43}, "sites": [["Pa", "4g", 0, 0.1667, 0], ["Pu", "2c", 0, 0, 0.5], ["Pu", "4h", 0, 0.3351, 0.5], ["Zr", "2b", 0, 0.5, 0], ["N", "4i", 0.2508, 0, 0.236], ["N", "8j", 0.2422, 0.3358, 0.2343]]}}, "values": {"formation_energy_eV_per_atom": -1.768, "energy_above_hull_meV_per_atom": 2, "cohesive_energy_eV_per_atom": 6.51, "band_gap_eV": 0.0, "states_at_fermi_level_per_eV_per_atom": 0.32, "unenhanced_sommerfeld_coefficient_mJ_per_K2_per_mol_of_atoms": 0.75, "density_g_per_cm3": 12.85, "volume_Å3_per_atom": 14.75, "magnetic_order": "ferromagnetic", "kind_of_order_is_decided_in_this_method": false, "net_moment_μB_per_formula_unit": 15.69, "formation_energy_with_spin_orbit_eV_per_atom": -1.778, "band_gap_with_spin_orbit_eV": 0.0, "states_at_fermi_level_with_spin_orbit_per_eV_per_atom": 0.44, "dimensions_of_bonding": 3, "is_polar": false, "nearest_neighbours_Å": {"Zr–N": 2.33, "Pa–N": 2.37, "Pu–N": 2.52}, "neighbours": {"Pa": "6 N (4 at 2.37 and 2 at 2.38 Å), 3 Pa at 3.45 Å, 3 Zr at 3.45 Å and 6 Pu (4 at 3.49 and 2 at 3.50 Å) [PaN₆ octahedron, angles 85 to 94°]", "Pu1": "6 N (4 at 2.55 and 2 at 2.58 Å), 6 Pu (4 at 3.44 and 2 at 3.46 Å), 4 Pa at 3.49 Å and 2 Zr at 3.49 Å [PuN₆ octahedron, angles 83 to 97°]", "Pu2": "6 N (2 at 2.52, 2 at 2.54 and 2 at 2.60 Å), 6 Pu at 3.41 to 3.47 Å, 2 Zr at 3.48 Å and 4 Pa (2 at 3.49 and 2 at 3.50 Å) [PuN₆ octahedron, angles 84 to 96°]", "Zr": "6 N at 2.33 Å, 6 Pa at 3.45 Å and 6 Pu (4 at 3.48 and 2 at 3.49 Å) [ZrN₆ octahedron, angles 87 to 93°]", "N1": "1 Zr at 2.33 Å, 2 Pa at 2.38 Å and 3 Pu (2 at 2.52 and 1 at 2.58 Å)", "N2": "1 Zr at 2.33 Å, 2 Pa at 2.37 Å and 3 Pu (1 at 2.54, 1 at 2.55 and 1 at 2.60 Å)"}, "lowest_mixture_of_other_formulas": [{"formula": "PaPuN2", "space_group": "R-3m", "share_of_atoms": 0.667, "formation_energy_eV_per_atom": -1.732, "structure_is_by_analogy": true}, {"formula": "PuZrN2", "space_group": "R-3m", "share_of_atoms": 0.333, "formation_energy_eV_per_atom": -1.845, "structure_is_by_analogy": true}], "energy_above_that_mixture_meV_per_atom": 2}, "notes_on_the_results": {"notes": ["Through its 6 N, Pa shares edges with 3 Pa, 6 Pu and 3 Zr, and corners with 6 Pu. Through its 6 N, each Pu shares edges with 4 Pa, 6 Pu and 2 Zr, and corners with 4 Pa and 2 Zr. Through its 6 N, Zr shares edges with 6 Pa and 6 Pu, and corners with 6 Pu.", "The formation energy is relative to tetragonal Pa, distorted δ-Pu (not its usual form, antiferromagnetic in r²SCAN, unlike the real metal), ω-Zr (lower in r²SCAN than its usual form) and N₂ molecules.", "The magnetic order is undecided, since the lowest states are too close to rank with confidence."]}, "run_times": {"relaxation_and_ground_state": ["The learned potential PET-OMat, first guess at the structure, which DFT may not use (12 atoms): 15 s on 4 vCPUs (AMD EPYC).", "r²SCAN single point (12 atoms, 4×4×4 k-mesh, spin-polarised): 97 s on 4 vCPUs (Intel Xeon).", "r²SCAN single point, 19 runs (spin-polarised): from 43 s (12 atoms, 192 k-points, light settings) to 11 min (48 atoms, 162 k-points) on 16 vCPUs (Intel Xeon), summing to 37 min.", "r²SCAN relaxation, 3 runs (spin-polarised): from 4.6 min (12 atoms, 294 k-points, 9 steps) to 21 min (48 atoms, 60 k-points, 6 steps) on 16 vCPUs (Intel Xeon), summing to 33 min.", "r²SCAN single point with band energies (12 atoms, 648 k-points, bands at 402 k-points, spin-polarised): 4.3 min on 16 vCPUs (Intel Xeon).", "r²SCAN single point with density of states (12 atoms, 5×5×5 k-mesh, 10×10×10 k-mesh for the density of states, spin-polarised): 55 s on 16 vCPUs (Intel Xeon).", "r²SCAN+SOC single point with density of states (12 atoms, 5×5×5 k-mesh, 10×10×10 k-mesh for the density of states): 14 min on 16 vCPUs (Intel Xeon).", "Together these used 24 vCPU-hours."]}}